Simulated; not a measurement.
{"formula": "BaIr2In9", "space_group": "P6/mmm", "property": "orbital make-up of the electronic states", "method": {"name": "r²SCAN, with Löwdin's projections of the states", "program": "our DFT code", "known_error": "In our tests on 61 crystals, our DFT code and VASP agreed within 0.05 eV on a centre and 1 point on a share nine times in ten, but another choice of orbitals often changes a share by 10 to 60% of itself, and typically moves a centre by 0.1 eV, or by 0.3 for an early metal's d and 0.7 for a metal's p."}, "notes": ["Our DFT code projects the states on free atoms' orbitals, made orthogonal by Löwdin's method, and our own script averages over energy, so counts and shares are approximate.", "A shell's centre is the mean energy of the middle 80% of its filled states, over all its element's atoms, and its marks are the means around their 10% and 90% points. Its count includes its share of the bonds, so a formally empty shell has one too.", "Energies are from the Fermi level, and states are counted down to −12 eV, or −17 for Ba 5p, In 5s and In 5p. A shell may have gaps between its marks, so its centre is a mean and needn't be a level. Weight in a distant band can pull a mark far out, and the centre too.", "Densities of states are of both spins, and are converged to about 5%, except beside narrow peaks and in dips. Those at the Fermi level are averaged over about 0.1 eV, so beside a steep edge they take in its tail.", "The rest of the states lies in shells that aren't named, such as most elements' outer s, or in no orbital, as between the atoms. Most metals' empty p shells aren't projected on, so their neighbours' counts and shares take in part of that weight.", "The empty d shell of Ba is projected on for the shares, and not for the counts.", "The d shell of Ba is wide enough to take in part of the neighbours' states, so its weight at the Fermi level can be too high.", "These states are calculated without spin–orbit coupling, which would split Ba 5p, In 5p and Ir 5d."], "values": {"filled_shells": {"Ba 5p": {"electrons_per_atom": 6.0, "centre_eV": -14.86, "lower_mark_eV": -15.1, "upper_mark_eV": -14.7}, "Ir 5d": {"electrons_per_atom": 8.1, "centre_eV": -3.12, "lower_mark_eV": -4.8, "upper_mark_eV": -1.5}, "In 5s": {"electrons_per_atom": 1.1, "centre_eV": -5.9, "lower_mark_eV": -9.1, "upper_mark_eV": -2.5}, "In 5p": {"electrons_per_atom": 2.1, "centre_eV": -3.58, "lower_mark_eV": -8.0, "upper_mark_eV": -0.9}}, "states_at_the_fermi_level_per_eV_per_atom": 0.16, "mean_states_per_eV_per_atom_in_ranges_from_the_fermi_level": {"−1.5 to 0 eV": 0.37, "−0.3 to 0 eV": 0.18, "0 to 0.3 eV": 0.15, "0 to 1.5 eV": 0.43}, "shares_at_the_fermi_level_percent": {"In 5p": 58, "Ir 5d": 16, "Ba 5d": 12, "In 5s": 10, "the rest": 4}, "states_at_the_fermi_level_per_eV_per_atom_of_its_element": {"Ba 5d": 0.23, "Ir 5d": 0.15, "In 5s": 0.021, "In 5p": 0.12}}, "structure": {"cell": {"a": 8.92, "c": 4.33}, "sites": [["Ba", "1a", 0, 0, 0], ["Ir", "2c", "1/3", "2/3", 0], ["In", "3f", 0.5, 0, 0], ["In", "6m", 0.2075, 0.415, 0.5]], "relaxed_in": "r²SCAN", "starting_structure": "a measured one from the Crystallography Open Database"}, "ground_state": {"method": "r²SCAN", "program": "our DFT code", "energy_above_hull_meV_per_atom": 0, "magnetic_order": "none"}, "notes_on_the_results": {"notes": ["Within 1.5 eV of the Fermi level the density of states, per eV and atom and averaged over about 0.1 eV, is highest (0.63) at the lower end of that range. Within 1.5 eV of the Fermi level it is lowest (0.14) at +0.20 eV."]}, "run_times": {"this_property": ["Our DFT code, r²SCAN single point with density of states, 2 runs (12 atoms, 200 k-points, 1,215-point k-mesh for the density of states): 19 to 21 s each on 16 vCPUs (AMD EPYC).", "Of these, the runs added for the analysis of the shells (methods run: r²SCAN) used 5.6 vCPU-minutes.", "Of these, the runs added for the analysis of the Fermi level (methods run: r²SCAN) used 5.1 vCPU-minutes.", "A calculation may also rest on runs that weren't added for it."]}}